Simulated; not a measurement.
{"formula": "Zn4B6O12S", "space_group": "I-43m", "property": "surface energy and band edges", "of": {"face": "(1 1 0)", "terminations": ["2 O, with 2 B at 0.37 Å beneath it as cut", "Zn, with 3 O at 0.32 Å beneath it as cut"]}, "method": {"name": "r²SCAN on a slab", "program": "dft"}, "notes": ["The cut breaks 9.7 B–O (1.48 Å) and 4.9 Zn–O (1.96 Å) bonds per nm², for the two new faces together.", "The slab's two sides differ, so its energy and stress are their means, and any pair of numbers is in the order of the terminations.", "The slab is bare and stoichiometric. A learned potential (PET-OMat) chose its cut.", "The remaining notes are on the crystal's structure and ground state.", "The gap in r²SCAN is typically 20 to 30% too narrow, by our tests."], "caution": "Some of these results are doubtful; see the notes after them.", "values": {"mean_surface_energy_J_per_m2": null, "ionisation_energy_eV": null, "electron_affinity_eV": null}, "structure": {"cell": {"a": 7.622}, "sites": [["Zn", "8c", 0.1711, 0.1711, 0.1711], ["B", "12d", 0.25, 0.5, 0], ["O", "24g", 0.1429, 0.1429, 0.425], ["S", "2a", 0, 0, 0]], "relaxed_in": "r²SCAN", "starting_structure": "a measured one from the Crystallography Open Database", "slab": {"atoms": 69, "thickness_A": 16.2, "surface_cell": {"a": 6.6, "b": 6.6, "gamma": 109.5}}}, "ground_state": {"method": "r²SCAN", "program": "dft", "energy_above_hull_meV_per_atom": 0, "magnetic_order": "none"}, "notes_on_the_results": {"notes": ["As cut, the slab has an electric field inside, from a polar cut or from charge that passes between its sides, and it wasn't relaxed. Another termination of this face needn't have one. Such a field tilts a slab's levels, and makes its energy depend on its thickness. So its figures are unreliable, and none is given as a value."], "on_the_method": {"known_error": "None applies, since it gives no value."}}, "run_times": {"this_property": ["The learned potential PET-OMat, first guess at the structure, which DFT may not use (23 atoms): 10 s on 4 vCPUs (Intel Xeon).", "The learned potential PET-OMat, screening and relaxations of candidate slabs, 6 runs: from 12 s (at most 128 atoms) to 7.4 min (at most 128 atoms, 5 faces) on 16 vCPUs, summing to 18 min.", "r²SCAN single point, 19 runs: from 16 s (69 atoms, 16 k-points, cell with vacuum) to 6.4 min (207 atoms, 36 k-points, cell with vacuum) on 16 vCPUs, summing to 37 min.", "r²SCAN single point, 7 runs: from 26 s (23 atoms, 64 k-points) to 77 s (46 atoms, 40 k-points) on 4 vCPUs (Intel Xeon), summing to 4.8 min.", "r²SCAN relaxation in a fixed cell, 4 runs (9 k-points, cell with vacuum): from 16 s (46 atoms, 6 steps) to 45 s (69 atoms, 5 steps) on 16 vCPUs, summing to 1.8 min.", "r²SCAN single point with band energies, 2 runs (cell with vacuum): 37 s (69 atoms, 16 k-points, bands at 20 k-points) and 42 s (115 atoms, 9 k-points, bands at 16 k-points) on 16 vCPUs (AMD EPYC).", "r²SCAN single point with band energies, 2 runs (23 atoms, bands at 1 k-point): 9 s (3×3×3 k-mesh) and 12 s (32 k-points) on 4 vCPUs (Intel Xeon).", "HSE06 single point with band energies (23 atoms, 3×3×3 k-mesh, bands at 2 k-points): 12 s on 16 vCPUs (AMD EPYC).", "HSE06 single point, 2 runs (4 k-points, cell with vacuum): 23 s (46 atoms) and 26 s (69 atoms) on 16 vCPUs (AMD EPYC).", "Together these used 16 vCPU-hours.", "These runs were for 7 cuts of its faces together."]}}